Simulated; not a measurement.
{"formula": "TiBe12", "space_group": "I4/mmm", "property": "Raman spectrum", "method": {"name": "harmonic modes at Γ, from force constants by perturbation theory in r²SCAN", "program": "The DFT code, with our own scripts for the modes and their symmetries", "known_error": "In our tests on 8 metals, half of 23 measured Raman lines were met within 2.1%, but three were 13 to 15% off."}, "notes": ["The lines' areas aren't calculated.", "The k-points can move a metal's low modes far: in our tests a denser mesh raised one by half in one metal, and made a large imaginary one real in another."], "caution": "Some of these results are doubtful; see the notes after them.", "values": {"lines_allowed_by_symmetry": 8, "strongest_line_cm-1": null, "strongest_line_percent_of_area": null, "strongest_line_efficiency_1e-9_per_cm_per_sr": null, "total_efficiency_1e-9_per_cm_per_sr": null, "lines": [{"frequency_cm-1": 343, "symmetry": "Eg", "kinetic_energy_and_motion": "Be 100%"}, {"frequency_cm-1": 354, "symmetry": "B1g", "kinetic_energy_and_motion": "Be 100%"}, {"frequency_cm-1": 488, "symmetry": "B2g", "kinetic_energy_and_motion": "Be 100%"}, {"frequency_cm-1": 523, "symmetry": "A1g", "kinetic_energy_and_motion": "Be 100%"}, {"frequency_cm-1": 544, "symmetry": "Eg", "kinetic_energy_and_motion": "Be 100%"}, {"frequency_cm-1": 596, "symmetry": "B1g", "kinetic_energy_and_motion": "Be 100%"}, {"frequency_cm-1": 603, "symmetry": "A1g", "kinetic_energy_and_motion": "Be 100%"}, {"frequency_cm-1": 646, "symmetry": "B2g", "kinetic_energy_and_motion": "Be 100%"}], "optical_modes_by_where_symmetry_allows_them": {"Raman": "2A1g + 2B1g + 2B2g + 2Eg", "infrared": "4A2u + 7Eu", "neither Raman nor infrared": "A1u + 2A2g + 2B1u + 3B2u"}}, "structure": {"cell": {"a": 7.321, "c": 4.151}, "sites": [["Ti", "2a", 0, 0, 0], ["Be", "8f", 0.25, 0.25, 0.25], ["Be", "8i", 0.3512, 0, 0], ["Be", "8j", 0.2829, 0.5, 0]], "relaxed_in": "r²SCAN", "starting_structure": "a calculated one from the Materials Project"}, "ground_state": {"method": "r²SCAN", "program": "dft", "energy_above_hull_meV_per_atom": 0, "magnetic_order": "none"}, "notes_on_the_results": {"notes": ["In r²SCAN the crystal has no gap, so any laser would be in resonance.", "A separate calculation of its harmonic spectrum, by frozen waves, found no imaginary mode at its own wavevectors."]}, "run_times": {"this_property": ["r²SCAN DFPT Γ-point phonons with their ground state (13 atoms, 768 k-points): 4.8 min on 16 vCPUs (Intel Xeon)."]}}